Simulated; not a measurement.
{"formula": "Sc2GeAs", "space_group": "R-3m", "property": "electric field gradients and quadrupole couplings", "method": {"name": "r²SCAN", "program": "dft", "known_error": "In our tests on 74 crystals, 83 quadrupole couplings of various elements lay typically 10% from the measured ones, and within 25% four times in five, though small ones can be far off."}, "notes": ["The gradients are for atoms at rest. Vzz is the tensor's principal value of largest size. A coupling is the size of eQVzz/h, for the isotope's tabulated quadrupole moment Q (Stone, IAEA, INDC(NDS)-0833, 2021)."], "caution": "Some of these results are doubtful; see the notes after them.", "values": {"sites": {"Sc": {"Vzz_1e21_V_per_m2": -0.45, "asymmetry": 0.0, "isotope": "45Sc", "quadrupole_coupling_size_MHz": 2.4, "highest_NQR_line_MHz": 0.514}, "Ge": {"Vzz_1e21_V_per_m2": -13.3, "asymmetry": 0.0, "isotope": "73Ge", "quadrupole_coupling_size_MHz": 62.9, "highest_NQR_line_MHz": 10.5}, "As": {"Vzz_1e21_V_per_m2": -0.13, "asymmetry": 0.0, "Vzz_axis": "along c", "isotope": "75As", "quadrupole_coupling_size_MHz": 0.974, "highest_NQR_line_MHz": 0.487}}}, "structure": {"cell": {"a": 3.771, "c": 20.192}, "sites": [["Sc", "6c", 0, 0, 0.246], ["Ge", "3a", 0, 0, 0], ["As", "3b", 0, 0, 0.5]], "relaxed_in": "r²SCAN", "starting_structure": "a calculated one from the Alexandria database"}, "ground_state": {"method": "r²SCAN", "program": "dft", "energy_above_hull_meV_per_atom": 127, "magnetic_order": "none"}, "notes_on_the_results": {"notes": ["By Löwdin's projections, As's p orbital along the axis of Vzz holds 1.38 electrons, and the two across it 1.36 each on average. These counts move charge from anions to cations, so they compare only between sites with like neighbours, and to about 0.03 electron. In our tests an imbalance of under 0.2 electron followed the gradient poorly.", "At Sc and Ge, a coarser mesh of k-points may change the gradient by up to a quarter, or by 0.04 × 10²¹ V/m² where it is small.", "The remaining notes are on the crystal's structure and ground state.", "Another structure of this formula, one from Alexandria in space group Cmcm, lies 115 meV per atom below the crystal."]}, "run_times": {"this_property": ["r²SCAN single point with electric field gradients, 2 runs (4 atoms): 15 s (5,324 k-points) and 35 s (13,500 k-points) on 16 vCPUs (Intel Xeon).", "r²SCAN single point (4 atoms, 2,916 k-points): 39 s on 4 vCPUs (Intel Xeon).", "Together these used 16 vCPU-minutes."]}}